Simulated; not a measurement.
{"formula": "La3ZnAl2", "space_group": "P-3m1", "property": "relaxed structure and formation energy", "method": {"name": "r²SCAN", "program": "dft", "known_error": "On alloys and other crystals with few anions or none in our tests, it missed measured formation enthalpies by 0.05 eV per atom and volumes by 1.5% on average. Its competing phases and elements may have used any of our builds. Put on one zero, their energies agreed within 0.13 meV per atom in nine of ten, but about one magnetic run in fifty ended in another state."}, "notes": ["A learned potential took the relaxation's first steps, and DFT finished it. No distortion of lower symmetry was looked for, except any that an order of spins or orbitals brings, so the crystal may be unstable against one.", "The hull is built from a list of measured and predicted phases of these elements, in the same method. Most of those were relaxed by a learned potential and then loosely by DFT, which in a few left the potential's cell as it was.", "The states at the Fermi level are averaged over about 0.1 eV.", "A label such as La1 counts that element's sites, in the structure's order.", "The formation energy is relative to double hcp La, hcp Zn and fcc Al.", "Our list of phases has no other structure of this formula, so none was compared."], "structure": {"cell": {"a": 5.376, "c": 13.178}, "sites": [["La", "2c", 0, 0, 0.2484], ["La", "2d", "1/3", "2/3", 0.0845], ["La", "2d", "1/3", "2/3", 0.5864], ["Zn", "2d", "1/3", "2/3", 0.8354], ["Al", "1a", 0, 0, 0], ["Al", "1b", 0, 0, 0.5], ["Al", "2d", "1/3", "2/3", 0.3329]], "relaxed_in": "r²SCAN", "before_relaxation": {"source": "a calculated one from the Alexandria database", "space_group": "P-3m1", "cell": {"a": 5.361, "c": 13.164}, "sites": [["La", "2c", 0, 0, 0.249], ["La", "2d", "1/3", "2/3", 0.0846], ["La", "2d", "1/3", "2/3", 0.5857], ["Zn", "2d", "1/3", "2/3", 0.8349], ["Al", "1a", 0, 0, 0], ["Al", "1b", 0, 0, 0.5], ["Al", "2d", "1/3", "2/3", 0.3335]]}}, "values": {"formation_energy_eV_per_atom": -0.361, "energy_above_hull_meV_per_atom": 59, "cohesive_energy_eV_per_atom": 3.77, "band_gap_eV": 0.0, "states_at_fermi_level_per_eV_per_atom": 0.82, "unenhanced_sommerfeld_coefficient_mJ_per_K2_per_mol_of_atoms": 1.93, "density_g_per_cm3": 5.4, "volume_Å3_per_atom": 27.49, "magnetic_order": "none", "dimensions_of_bonding": 3, "is_polar": false, "nearest_neighbours_Å": {"La–Al": 3.27, "La–Zn": 3.28}, "neighbours": {"La1": "5 Al (1 at 3.27, 3 at 3.30 and 1 at 3.32 Å), 3 Zn at 3.29 Å and 6 La (3 at 3.78 and 3 at 3.79 Å)", "La2": "4 Al (1 at 3.27 and 3 at 3.30 Å), 4 Zn at 3.28 Å and 6 La (3 at 3.78 and 3 at 3.82 Å)", "La3": "1 Zn at 3.28 Å, 7 Al (3 at 3.28, 3 at 3.31 and 1 at 3.34 Å) and 6 La (3 at 3.79 and 3 at 3.85 Å)", "Zn": "8 La (5 at 3.28 and 3 at 3.29 Å)", "Al1, Al2 and Al3": "8 La at 3.27 to 3.34 Å"}, "shortest_distances_of_other_pairs_Å": {"Zn–Al": 3.79, "Al–Al": 3.81}, "lowest_mixture_of_other_formulas": [{"formula": "LaAl", "space_group": "Cmcm", "share_of_atoms": 0.667, "formation_energy_eV_per_atom": -0.466, "structure_is_from": "the Materials Project"}, {"formula": "LaZn", "space_group": "Pm-3m", "share_of_atoms": 0.333, "formation_energy_eV_per_atom": -0.329, "structure_is_from": "the Materials Project"}], "energy_above_that_mixture_meV_per_atom": 59}, "notes_on_the_results": {"notes": ["No lower state came from starting with parallel or opposed spins."]}, "run_times": {"relaxation_and_ground_state": ["The learned potential PET-MAD, first guess at the structure, which DFT may not use (12 atoms): 9 s on 4 vCPUs (Intel Xeon).", "r²SCAN single point, 10 runs (12 atoms): from 8 s (196 k-points, light settings) to 27 s (144 k-points, spin-polarised, light settings) on 4 vCPUs (AMD EPYC), summing to 2.6 min.", "r²SCAN single point, 2 runs (24 atoms, spin-polarised, light settings): 16 s (98 k-points) and 25 s (72 k-points) on 16 vCPUs (AMD EPYC).", "r²SCAN relaxation (12 atoms, 144 k-points, 4 steps): 11 s on 16 vCPUs (AMD EPYC).", "r²SCAN single point with band energies (12 atoms, 144 k-points, bands at 69 k-points): 16 s on 16 vCPUs (AMD EPYC).", "Together these used 29 vCPU-minutes."]}}